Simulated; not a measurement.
{"formula": "TlS", "space_group": "I4/mcm", "property": "the gap in a hybrid whose share of exact exchange follows the crystal's screening", "method": {"name": "a dielectric-dependent hybrid, starting from the crystal as relaxed in r²SCAN+rVV10", "program": "dft", "run_in": "DD-r²SCANH with spin–orbit coupling", "in_general": "DD-r²SCANH is r²SCAN with a share 1/ε∞ of exact exchange at every range. Elements beyond Ni bring spin–orbit coupling, except beside some lanthanides. Zero-point motion, narrowing wide gaps by up to 1 eV, is omitted. Allowing for both, over 39 solids (Riemelmoser et al., 2026, Nat. Commun. 17, 8323) its mean error was 0.1 eV for gaps under 4.5 eV and 0.4 above. HSE06 rivals it only below 2 eV. The DFT code gives the permittivity and the levels, and our own scripts find the band edges among them.", "caveats": ["This hybrid has no fitted number, but its authors chose r²SCAN as its base by agreement with measured band gaps, and this crystal may have been among those compared."]}, "structure": {"cell": {"a": 7.761, "c": 6.855}, "sites": [["Tl", "4a", 0, 0, 0.25], ["Tl", "4b", 0, 0.5, 0.25], ["S", "8h", 0.1745, 0.6745, 0]], "relaxed_in": "r²SCAN+rVV10", "starting_structure": "a measured one from the Crystallography Open Database"}, "values": {"band_gap_by_DD-r²SCANH_in_eV": 1.17, "excess_of_the_least_direct_gap_over_the_band_gap_by_DD-r²SCANH_in_eV": 0.36, "electronic_permittivity_by_r²SCAN": 8.53}, "notes_on_the_results": {"notes": ["The DFT code calculated the crystal as relaxed in r²SCAN+rVV10, with no atom moved, in the dielectric-dependent hybrid DD-r²SCANH, which here is r²SCAN with 11.7% exact exchange at every range.", "That share is the inverse of the electronic permittivity, which by perturbation theory in r²SCAN is 8.53, the mean of the principal values 7.92, 7.92 and 9.77.", "Band gap in DD-r²SCANH, with spin–orbit coupling: 1.17 eV, indirect, from the zone-boundary point k = (1, 0, 0) to a point near k = (0.5, 0.5, 0.26). The least direct gap is 1.52 eV, at the zone-boundary point k = (1, 0, 0). Without the coupling the band gap is 1.20 eV. The change that the coupling makes was found on a coarser k-mesh. Here k is in the reciprocal axes of the conventional cell."]}, "run_times": {"this_calculation": ["r²SCAN DFPT permittivity and Born charges with their ground state (8 atoms, 5×5×5 k-mesh, 6×6×6 k-mesh for the field's response in a reduced basis, 10×10×10 k-mesh for the sum of the electric susceptibility): 58 s on 16 vCPUs (Intel Xeon).", "r²SCAN-based global hybrid single point, 2 runs (8 atoms): 15 s (4×4×4 k-mesh) and 30 s (5×5×5 k-mesh) on 16 vCPUs (AMD EPYC).", "r²SCAN-based global hybrid single point with band energies, 2 runs (8 atoms): 23 s (4×4×4 k-mesh, bands at 3 k-points) and 75 s (5×5×5 k-mesh, bands at 5 k-points) on 16 vCPUs.", "r²SCAN+SOC single point with band energies (8 atoms, 4×4×4 k-mesh, with a search for the band edges over many further k-points): 34 s on 16 vCPUs (AMD EPYC).", "r²SCAN-based global hybrid+SOC single point with band energies (8 atoms, 4×4×4 k-mesh, bands at 2 k-points): 1.8 min on 16 vCPUs (AMD EPYC).", "Together these used 91 vCPU-minutes."]}}